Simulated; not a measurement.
{"formula": "KTl2BS3", "space_group": "P2_1/m", "property": "Bader charges", "method": {"name": "r²SCAN+rVV10, with Bader's analysis of the density", "program": "our DFT code", "known_error": "In our tests on over 100 crystals, our DFT code's and VASP's mean charges of an element differed by 0.01 e in the median, and by about 0.3 e at most, in perchlorates, where our DFT code's match a calculation with all the electrons."}, "notes": ["A Bader charge is not an oxidation state: in a salt it's usually smaller, and in an alloy it also counts how the atoms share the space.", "Our own script averages the atoms' charges, and gives any maximum of the density on a bond between two like atoms of a non-metal or metalloid to those atoms.", "The values leave out spin–orbit coupling.", "The remaining notes are on the crystal's structure and ground state.", "The gap in r²SCAN+rVV10 is typically 20 to 30% too narrow, by our tests.", "With spin–orbit coupling a gap in r²SCAN+rVV10 is usually too narrow, so it needn't be nearer the real one than the gap without."], "values": {"mean_charges_e": {"K": 0.83, "Tl": 0.55, "B": 1.73, "S": -1.22}, "mean_basin_volumes_Å3": {"K": 20.6, "Tl": 29.7, "B": 4.3, "S": 29.6}}, "structure": {"cell": {"a": 5.5, "b": 9.562, "c": 6.628, "beta": 96.9}, "sites": [["K", "2e", 0.2031, 0.25, 0.0495], ["Tl", "4f", 0.257, 0.5494, 0.6594], ["B", "2e", 0.6038, 0.25, 0.7395], ["S", "2e", 0.3298, 0.25, 0.5512], ["S", "4f", 0.2678, 0.5844, 0.1661]], "relaxed_in": "r²SCAN+rVV10", "starting_structure": "a calculated one, made by putting other elements into a structure from the Materials Project or the Crystallography Open Database and relaxing it with the learned potential PET-OMat"}, "ground_state": {"method": "r²SCAN+rVV10", "program": "our DFT code", "energy_above_hull_meV_per_atom": 5, "magnetic_order": "none"}, "run_times": {"this_property": ["Our DFT code, r²SCAN+rVV10 single point with Bader charges (14 atoms, 120 k-points): 18 s on 16 vCPUs (Intel Xeon)."]}}